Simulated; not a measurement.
{"formula": "Ca4Rh", "space_group": "Cmce", "property": "pair of antisites", "of": {"defect": "Ca and Rh on each other's sites", "charge": 0}, "method": {"name": "r²SCAN+rVV10 supercell, relaxed in a fixed cell", "program": "dft", "known_error": "It wasn't checked against measurement; in our tests larger cells changed it by up to 0.52 eV, and may change it by more where the two atoms aren't neighbours or leave their sites."}, "notes": ["DFT relaxed at least one pair, and any others may have been relaxed only by a learned potential (PET-OMat)."], "structure": {"cell": {"a": 7.911, "b": 13.605, "c": 6.525}, "sites": [["Ca", "8e", 0.25, 0.0803, 0.25], ["Ca", "8f", 0, 0.1639, 0.7625], ["Rh", "4a", 0, 0, 0]], "relaxed_in": "r²SCAN+rVV10", "starting_structure": "a calculated one from the Alexandria database"}, "values": {"energy_to_exchange_two_nearby_atoms_eV": null}, "ground_state": {"method": "r²SCAN+rVV10", "program": "dft", "energy_above_hull_meV_per_atom": 37, "magnetic_order": "none"}, "notes_on_the_results": {"notes": ["Its energy isn't settled. No pair that was calculated stays exchanged: on relaxing, an atom goes back to its own site, or to another site of its element, or a like atom takes the site that it left."]}, "run_times": {"this_property": ["The learned potential PET-OMat, relaxations of a supercell with an antisite pair, 2 runs (60 atoms): 37 s (2 defect positions) and 86 s (4 defect positions) on 16 vCPUs (Intel Xeon).", "r²SCAN+rVV10 relaxation in a fixed cell, 6 runs (60 atoms, 8 k-points): from 2.8 min (19 steps) to 7.3 min (14 steps) on 16 vCPUs, summing to 31 min.", "r²SCAN+rVV10 single point, 13 runs: from 12 s (10 atoms, 432 k-points) to 14 min (60 atoms, 8 k-points, spin-polarised) on 16 vCPUs, summing to 78 min.", "r²SCAN+rVV10 single point (10 atoms, 48 k-points): 16 s on 4 vCPUs (Intel Xeon).", "Together these used 30 vCPU-hours.", "Its runs, timed or not, include those on the perfect crystal."]}}